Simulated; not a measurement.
{"step": "CH3NCH* → CH3N* + CH*", "face": "ZrSi₂(021)", "about": "Part of a network of reactions for the thermal atomic layer deposition of ZrSi2 on itself. The slab was cut from the crystal at rev-vdW-DF2's lattice (a = 3.698, b = 14.789, c = 3.674 Å), and is 8.9 Å thick, with its lowest 56% of atoms held and Si outermost. In rev-vdW-DF2 it had the lowest surface energy, by only 2.8%, of 36 endings of 9 low-index faces that aren't polar, each in its smallest cell, at chemical potentials midway between those of the film's equilibria with its two neighbouring solids. In rev-vdW-DF2's tests of this slab with Cl, CO and an adatom, a finer k-mesh than the energies' moved an energy of adsorption by up to 0.02 eV (1.3%), a wider cell (where the site was the same) by 0.03 eV (2.3%), and more held layers by 0.10 eV (7.1%), where the percentages are of those energies' mean size. By rev-vdW-DF2's static energies this ending would take up more Si even at the film's Si-poor limit, so a lone fragment here binds to a face that would probably be partly covered.", "method": "Plane-wave PAW DFT in our DFT code. rev-vdW-DF2 made the structures and vibrations, from starts that learned potentials proposed, and r²SCAN+rVV10, optB88-vdW and RPBE are single points on those structures. optB88-vdW is close kin to rev-vdW-DF2, so their agreement shows little, and RPBE has no dispersion, so it binds large fragments too weakly. A star marks what is adsorbed. Each fragment is alone in its cell on a clean face, where a film that grows is crowded and rough. Energies are electronic, with no zero-point energy unless they say so. The slab is Zr18Si36, with its lowest 30 atoms held, in a cell of 0.92 nm² by 25 Å, with a dipole correction. Its k-mesh is 2×2 shifted for structures and 3×3 for energies, which are extrapolated from a Gaussian smearing of 0.2 eV. Each energy had a search for lower electronic states. rev-vdW-DF2's also tested for a magnet, and the other methods have spin only where it found one. Wavenumbers are with the slab held still, so by the reduced mass the stretch of a bond to one of its atoms is too low, by up to about half where that atom is much the lighter. Reactants and products are each at their lowest found, and apart, from runs that aren't among those timed here. Atoms count as bonded within 1.22 times the sum of their covalent radii plus 0.1 Å, and hollows of different stacking aren't told apart.", "search": "The learned potential PET-MAD began 18 scans and 40 guesses with the bonds half made, and refined the lowest, which it also tried at 24 other places. Another learned potential climbed from 32 copies of the lowest tops. DFT tried 2 of the lowest paths, and a lower one may exist. Moves between sites and conformers are taken to be faster than the step. One calculator jumped between all these structures, which is the likely cause of any warning on its trajectory's energy.", "known_errors": ["Against 15 barriers of small molecules on Ru, Rh, Ir and NiAl, derived from measurements (three are those of functionals that match molecular beams, one of them RPBE), the mean absolute error was 0.41 eV (46% of the mean size) in rev-vdW-DF2, 0.50 (55%) in r²SCAN+rVV10, 0.35 (39%) in optB88-vdW and 0.16 (18%) in RPBE. On average rev-vdW-DF2 put the 7 from the gas 0.56 eV (77%) too low, the 5 splittings on the surface 0.29 eV (31%) too low and the 3 recombinations 0.28 eV (22%) too high. In rev-vdW-DF2, 29 differences between them of over 0.2 eV (0.87 on average) were 58% off, and 86% had the right sign. So rev-vdW-DF2 missed our pass mark (0.2 eV and 25%, with differences under 50% off and 85% right in sign). RPBE met it. Trends between faces are barely tested. No measured case had a halogen, a precursor or a large ligand, or was on Mo or a silicide.", "A random 162 steps were searched again on PET-MAD alone, about three times as hard and from another seed. In rev-vdW-DF2 its top was over 0.1 eV lower (about 14% of a typical barrier) in 24, and that much higher in 11. Only 10 of the lower ones were converged saddles that lead to the products, and those were at most 0.5 eV lower.", "As a test of the program alone, VASP made r²SCAN+rVV10 single points on the same structures for 1099 steps of smaller fragments without spin. Its barriers differed from our DFT code's by a mean 0.004 eV (0.6% of their mean size), and by at most 0.03."], "outcome": "The top is a saddle that was converged on DFT's forces, with a negative curvature along its mode. DFT relaxations from its two sides gave the structures before and after it. Those could stop at 0.05 eV/Å, so either may be a shelf and no true minimum.", "top_above_the_reactants_eV": {"rev-vdW-DF2": 0.9, "r²SCAN+rVV10": 1.01, "optB88-vdW": 0.91, "RPBE": 1.13, "range": "0.23 eV, 23% of their mean size (0.11 eV without RPBE)"}, "reaction_energy_eV": {"rev-vdW-DF2": -1.04, "r²SCAN+rVV10": -1.12, "optB88-vdW": -1.05, "RPBE": -0.81, "range": "0.31 eV, 31% of their mean size (0.08 eV without RPBE)", "signs": "agree"}, "rates": {"about": "By transition-state theory, at kT/h over the highest in free energy of the top and the two sides, with no tunnelling, diffusion or count of equivalent paths. Where two fragments meet, a constant is per site, and is to be multiplied by both coverages. The adsorbate's atoms vibrate harmonically on a rigid slab, with imaginary modes and those under 50 cm⁻¹ raised to that, which understates the entropy of what is loosely bound.", "°C": [200, 300, 400], "forward": {"rev-vdW-DF2_zero_point_change_to_the_top_eV": -0.09, "rev-vdW-DF2_prefactor_over_the_top_at_300_°C_per_s": "2.5e+12", "log10_rate_constant_per_s": {"rev-vdW-DF2": [3.8, 5.3, 6.4], "r²SCAN+rVV10": [2.5, 4.3, 5.6], "optB88-vdW": [3.7, 5.2, 6.4], "RPBE": [1.3, 3.3, 4.7], "range": [2.5, 2.0, 1.7], "range_without_RPBE": [1.3, 1.0, 0.8]}}, "backward": {"rev-vdW-DF2_zero_point_change_to_the_top_eV": -0.02, "rev-vdW-DF2_prefactor_over_the_top_at_300_°C_per_s": "6.5e+12", "log10_rate_constant_per_s": {"rev-vdW-DF2": [-7.7, -4.1, -1.5], "r²SCAN+rVV10": [-9.7, -5.7, -3.0], "optB88-vdW": [-7.8, -4.2, -1.6], "RPBE": [-7.7, -4.1, -1.5], "range": [2.0, 1.6, 1.5], "range_without_RPBE": [2.0, 1.6, 1.5]}}}, "in_rev-vdW-DF2": {"apart": {"CH3NCH*": "C to 1 Si; N to 1 Zr", "CH3N*": "N to 1 Si and 2 Zr", "CH*": "C to 2 Si and 2 Zr"}, "along_the_path": {"before": {"eV_against_the_top_on_the_structures_mesh": -0.45, "parting_C1–N3_Å": 1.4, "bonded": "C to 2 Zr; N to 1 Si and 1 Zr"}, "top": {"eV_against_the_top_on_the_structures_mesh": 0.0, "parting_C1–N3_Å": 1.95, "bonded": "C to 1 Si and 2 Zr; N to 1 Si and 1 Zr"}, "after": {"eV_against_the_top_on_the_structures_mesh": -0.72, "parting_C1–N3_Å": 2.81, "bonded": "C to 1 Si and 2 Zr; N to 1 Si and 1 Zr"}}, "at_the_top": {"bonds_to_the_slab_Å": {"C1–Si(s)": [1.92], "C1–Zr(s)": [2.34, 2.44], "N3–Si(s)": [1.81], "N3–Zr(s)": [2.17]}, "own_bonds_Å": {"C1–H2": 1.1, "N3–C4": 1.46, "C4–H5": 1.1, "C4–H6": 1.1, "C4–H7": 1.1}, "bader_charge_e": -1.99, "bader_charges_e": {"C1": -1.08, "H2": 0.07, "N3": -1.38, "C4": 0.34, "H5": 0.02, "H6": 0.03, "H7": 0.01}, "work_function_eV": {"clean": 4.95, "with_it": 4.35}, "d_band_centre_of_the_bonded_atoms_when_clean_eV": 1.31, "largest_move_of_a_slab_atom_Å": 0.16, "wavenumbers_cm-1": "412i 113 179 202 289 364 384 449 494 631 961 1040 1105 1117 1387 1422 1437 2903 2965 2988 3031", "structure_Å": "C1 0.00 0.00 0.50; H2 0.28 0.12 1.55; N3 0.18 -1.94 0.64; C4 -0.13 -2.30 2.02; H5 -1.02 -1.75 2.37; H6 -0.37 -3.38 2.07; H7 0.71 -2.09 2.70; Zr(s) 1.02 1.44 -1.03; Zr(s) -1.03 -1.51 -1.11; Si(s) -1.62 0.97 0.12; Si(s) 1.28 -2.90 -0.42"}}, "run_times": ["a search for a fragment's poses with the learned potential PET-MAD (61 atoms): 279 s on 16 vCPUs (AMD EPYC).", "a search for a step's saddles with the learned potential PET-MAD (61 atoms): 1,039 s on 16 vCPUs (AMD EPYC).", "rev-vdW-DF2 search for a saddle and its ends in our DFT code, with the learned potential PET-MAD choosing the steps (61 atoms): 304 s on 16 vCPUs (AMD EPYC).", "rev-vdW-DF2 relaxation of a slab in our DFT code (54 atoms): 18 s on 16 vCPUs (AMD EPYC).", "rev-vdW-DF2 single point on a slab in our DFT code, with a search for lower electronic states, 3 runs (54 to 61 atoms): 11 to 337 s each on 16 vCPUs (AMD EPYC, Intel Xeon).", "r²SCAN+rVV10 single point on a slab in our DFT code, with a search for lower electronic states, 2 runs (54 to 61 atoms): 57 to 105 s each on 16 vCPUs (AMD EPYC, Intel Xeon).", "optB88-vdW single point on a slab in our DFT code, with a search for lower electronic states, 2 runs (54 to 61 atoms): 50 to 63 s each on 16 vCPUs (Intel Xeon).", "RPBE single point on a slab in our DFT code, with a search for lower electronic states, 2 runs (54 to 61 atoms): 16 to 19 s each on 16 vCPUs (AMD EPYC, Intel Xeon).", "searches for saddles and their ends with a learned potential, and not DFT (61 atoms): 12 s on one shared H100.", "rev-vdW-DF2 force constants of an adsorbate by finite differences in our DFT code, 2 runs (61 atoms): 323 to 338 s each on 16 vCPUs (AMD EPYC, Intel Xeon)."]}